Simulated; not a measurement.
{"formula": "Rh2O3", "space_group": "R-3c", "property": "refractive index and optical absorption", "method": {"name": "r²SCAN by independent particles, moved to HSE06's gap, without excitons, local fields, phonons or spin–orbit coupling", "program": "dft"}, "notes": ["If this gap lies between the filled and the empty d levels of Rh, excitations within that shell can absorb light far below it.", "The onsets share the error of HSE06's gap. In our tests on 13 compounds of Ru, Rh or Os without moments, to which it gave under 2.3 eV, HSE06's gap was always wider than the measured one, by 0.35 eV on average.", "Coordinates of k are in the reciprocal axes of the conventional cell.", "The remaining notes are on the crystal's structure and ground state.", "A real form can lie above another if it is made at high pressure or temperature. DFT can also misrank two forms, as r²SCAN puts rutile above anatase, and hcp Co above bcc."], "caution": "Some of these results are doubtful; see the notes after them.", "values": {"refractive_index_at_long_wavelengths": 3.2, "electronic_permittivity": 10.2, "refractive_index_at_589_nm": 3.61, "refractive_index_at_589_nm_by_polarisation": {"across c": 3.56, "along c": 3.72}, "birefringence_at_long_wavelengths": 0.103, "birefringence_at_589_nm": 0.166, "abbe_number": null, "onset_of_direct_absorption_at_1_per_μm_eV": 2.71, "onset_above_band_gap_eV": 0.18, "onset_of_direct_absorption_at_10_per_μm_eV": 2.81, "direct_absorption_at_589_nm_per_μm": 0, "efficiency_of_an_ideal_solar_cell_0.5_μm_thick_by_direct_absorption_percent": 8.0}, "structure": {"cell": {"a": 5.139, "c": 13.878}, "sites": [["Rh", "12c", 0, 0, 0.151], ["O", "18e", 0.2998, 0, 0.25]], "relaxed_in": "r²SCAN", "starting_structure": "a calculated one from the Materials Project"}, "ground_state": {"method": "r²SCAN", "program": "dft", "energy_above_hull_meV_per_atom": 7, "magnetic_order": "none"}, "notes_on_the_results": {"notes": ["The shift to HSE06's gap, of 1.50 eV, is probably set by d or f levels. It would then be false for the other transitions, and this spectrum far from the real one.", "Every transition is moved up by 1.50 eV, which makes the least direct gap 2.71 eV, as in HSE06. The band gap in HSE06 is 2.53 eV, and without phonons nothing is absorbed between the two.", "The transition across r²SCAN's least direct gap, at a point near k = (0, 0.22, 0.27), is weak: its Kane energy 2|p|²/m is 0.04 eV, as a mean over polarisations (0.00 across c and 0.12 along c). No transition at that point up to 3.0 eV higher has a mean Kane energy of 1 eV.", "Up to 10 eV, the mean ε₂, smoothed, has peaks of 17 at 4.1 eV and 8.8 at 7.0 eV.", "The mean index rises by 0.5115 from 656 to 486 nm, for an Abbe number of 5.1, which doesn't count, since the crystal absorbs at or near those wavelengths.", "Sunlight (AM1.5G) offers 5.9 mA/cm² above the band gap of 2.53 eV, of which a film 500 nm thick on a mirror, with no reflection at its front, absorbs 3.9 by direct transitions. With only the radiative loss of a perfect absorber with that gap, a film's efficiency would be 8.0%. That is as uncertain as the absorption near the edge.", "The shift exceeds the gap that it corrects, so the strength of the absorption near the edge is uncertain.", "The remaining notes are on the crystal's structure and ground state.", "The crystal lies 7 meV per atom above another structure of this formula, one from the Materials Project in space group Pbca.", "In our tests on compounds of Rh, Ir, Pd, Pt or Au with oxygen or a halogen, so narrow a gap in r²SCAN was typically 45 to 65% narrower than HSE06's, which may itself be too wide."], "on_the_method": {"known_error": "In our test on pyrite, in which so large a shift was set by d levels, this method put the edge of absorption over 1 eV too high."}}, "run_times": {"this_property": ["HSE06 single point with band energies (10 atoms, 196 k-points, bands at 2 k-points): 32 s on 16 vCPUs (Intel Xeon).", "r²SCAN single point with independent-particle optics, 2 runs (10 atoms, 7×7×7 k-mesh): 10 s (1 k-point for the optics, 33 empty bands) and 3.0 min (46 empty bands) on 4 vCPUs (AMD EPYC).", "Together these used 21 vCPU-minutes."]}}